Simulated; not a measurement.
{"formula": "LaNiIrGa2", "space_group": "I-4m2", "property": "electric field gradients and quadrupole couplings", "method": {"name": "r²SCAN", "program": "our DFT code", "known_error": "These runs use's own PAW data, which differ from the ground state's."}, "notes": ["The gradients are for atoms at rest. Vzz is the tensor's principal value of largest size. A coupling is the size of eQVzz/h, for the isotope's tabulated quadrupole moment Q (Stone, IAEA, INDC(NDS)-0833, 2021).", "Spin–orbit coupling is left out, which can move the gradients at and beside Ir. In our tests it moved some heavy elements' by next to nothing, and Bi's in Bi₂Se₃ by over half."], "caution": "Some of these results are doubtful; see the notes after them.", "structure": {"cell": {"a": 4.163, "c": 10.528}, "sites": [["La", "2a", 0, 0, 0], ["Ni", "2c", 0, 0.5, 0.25], ["Ir", "2d", 0, 0.5, 0.75], ["Ga", "4e", 0, 0, 0.3711]], "relaxed_in": "r²SCAN", "starting_structure": "a calculated one from the Alexandria database"}, "values": {"sites": {"La": {"Vzz_1e21_V_per_m2": -12.0, "asymmetry": 0.0, "isotope": "139La", "quadrupole_coupling_size_MHz": 59.9, "highest_NQR_line_MHz": 12.8}, "Ni": {"Vzz_1e21_V_per_m2": -2.12, "asymmetry": 0.0, "isotope": "61Ni", "quadrupole_coupling_size_MHz": 8.31, "highest_NQR_line_MHz": 4.16}, "Ir": {"Vzz_1e21_V_per_m2": -4.04, "asymmetry": 0.0, "Vzz_axis": "along c", "isotope": "191Ir", "quadrupole_coupling_size_MHz": 79.7, "highest_NQR_line_MHz": 39.8}, "Ga": {"Vzz_1e21_V_per_m2": -4.41, "asymmetry": 0.04, "isotope": "69Ga", "quadrupole_coupling_size_MHz": 18.2, "highest_NQR_line_MHz": 9.11}}}, "ground_state": {"method": "r²SCAN", "program": "our DFT code", "energy_above_hull_meV_per_atom": 34, "magnetic_order": "none"}, "notes_on_the_results": {"notes": ["By Löwdin's projections in our DFT code, Ir's d orbitals hold 8.09 electrons, and dxy + dx²−y² − (dxz + dyz)/2 − dz² is −0.09, with z along the axis of Vzz. These counts move charge from anions to cations, so they compare only between sites with like neighbours, and to about 0.03 electron. A positive imbalance makes Vzz more positive, but uneven p orbitals, which aren't counted, often outweigh it.", "The gradient at Ir is less sure than the known error says.", "The gradient at Ni is less sure than the known error says. In our repeats of gradients over 0.3 × 10²¹ V/m² that passed our other checks, our DFT code's and VASP's sizes differed by over a quarter at 17 of 48 sites of Ni, against 4% of the sites of most other elements.", "At La, Ni and Ga, a coarser mesh of k-points may change the gradient by up to a quarter, or by 0.04 × 10²¹ V/m² where it is small.", "The remaining notes are on the crystal's structure and ground state.", "Another structure of this formula, one built by analogy with a form of LaNiRhGa₂, in space group P4/nmm, lies 33 meV per atom below the crystal."]}, "run_times": {"this_property": ["Our DFT code, r²SCAN single point with electric field gradients (5 atoms, 4,608 k-points): 26 s on 4 vCPUs (Intel Xeon).", "Our DFT code, r²SCAN single point with electric field gradients on a coarser k-mesh as a check (5 atoms, 2,025 k-points): 21 s on 4 vCPUs (Intel Xeon).", "Our DFT code, r²SCAN single point (5 atoms, 972 k-points): 25 s on 4 vCPUs (Intel Xeon).", "Together these used 4.8 vCPU-minutes."]}}